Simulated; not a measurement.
{"formula": "CeTh2O6", "space_group": "P-3m1", "property": "spin–orbit splittings at the band edges", "method": {"name": "r²SCAN with spin–orbit coupling", "program": "dft", "known_error": "In our tests on 11 semiconductors with no atom heavier than tellurium, r²SCAN's split-off energies were typically 5% under the measured ones (in Carrier and Wei, arXiv:cond-mat/0403409), while its gaps are usually too narrow, and its spin splittings have had only one test against measurement (Sakano et al., arXiv:1205.3005)."}, "notes": ["The bands, and so the gap, were made self-consistent with spin–orbit coupling, with no atom moved.", "The crystal has an inversion, which with time reversal keeps every level twofold, so no band's spins are split.", "Coordinates of k are in the reciprocal axes of the conventional cell.", "The remaining notes are on the crystal's structure and ground state.", "The gap in r²SCAN is typically 20 to 30% too narrow, by our tests.", "With spin–orbit coupling a gap in r²SCAN is usually too narrow, so it needn't be nearer the real one than the gap without."], "values": {"r²SCAN_gap_without_the_coupling_eV": 2.21, "r²SCAN_gap_with_the_coupling_eV": 2.07, "valence_top_at": "near k = (0, 0.28, 0.06)", "conduction_bottom_at": "M", "valence_spin_splitting_meV": 0, "valence_spin_splitting_coefficient_α_eV_Å": 0, "conduction_spin_splitting_meV": 0, "conduction_spin_splitting_coefficient_α_eV_Å": 0}, "structure": {"cell": {"a": 3.928, "c": 9.596}, "sites": [["Ce", "1a", 0, 0, 0], ["Th", "2d", "1/3", "2/3", 0.3297], ["O", "2c", 0, 0, 0.2446], ["O", "2d", "1/3", "2/3", 0.0793], ["O", "2d", "1/3", "2/3", 0.585]], "relaxed_in": "r²SCAN", "starting_structure": "a calculated one from the Alexandria database"}, "ground_state": {"method": "r²SCAN", "program": "dft", "energy_above_hull_meV_per_atom": 7, "magnetic_order": "none"}, "notes_on_the_results": {"notes": ["Without the coupling, neither edge is a threefold level that lies clear of the other bands, so no split-off energy is given."]}, "run_times": {"this_property": ["r²SCAN+SOC single point with band energies (9 atoms, 72 k-points, with a search for the band edges over many further k-points): 6 s on 16 vCPUs (Intel Xeon)."]}}